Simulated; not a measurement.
{"formula": "K3CaHAs2O8", "space_group": "C2/m", "property": "effective masses", "method": {"name": "r²SCAN without spin–orbit coupling or phonons, as the bare bands' conductivity masses, averaged over each edge's carriers at 300 K", "program": "The DFT code and BoltzTraP2 26.3.1", "known_error": "We have no test on bands as narrow as its holes', whose masses depend strongly on the functional, and whose real carriers often hop as small polarons, while in our tests the electrons' masses of 12 semiconductors were 8% off HSE06's."}, "notes": ["A carrier's mass is the harmonic mean over directions.", "The distance to the next band is the least at one k-point, among the states within 0.1 eV of the edge.", "The remaining notes are on the crystal's structure and ground state.", "The gap in r²SCAN is typically 20 to 30% too narrow, by our tests."], "values": {"electron_mass_mₑ": 0.5, "electron_masses_by_direction_mₑ": {"at 12° from [101]": 0.48, "across that direction": 0.51}, "electron_density_of_states_mass_mₑ": 0.49, "effective_density_of_conduction_states_at_300_K_per_cm3": 8.6e+18, "conduction_bottom_at": "Γ", "distance_to_the_next_conduction_band_eV": 1.77, "hole_mass_mₑ": 4.0, "hole_masses_by_direction_mₑ": {"along b": 2.0, "at 3° from a": 4.5, "at 3° from the normal to the ab plane": 39}, "hole_density_of_states_mass_mₑ": 6.3, "effective_density_of_valence_states_at_300_K_per_cm3": 4e+20, "valence_top_at": "Γ", "distance_to_the_next_valence_band_eV": 0.04}, "structure": {"cell": {"a": 10.191, "b": 5.899, "c": 7.564, "beta": 94.18}, "sites": [["K", "2a", 0, 0, 0], ["K", "4i", 0.335, 0, 0.3178], ["Ca", "2c", 0, 0, 0.5], ["H", "2b", 0, 0.5, 0], ["As", "4i", 0.3342, 0, 0.7558], ["O", "4i", 0.1695, 0, 0.7281], ["O", "4i", 0.3813, 0, 0.9781], ["O", "8j", 0.1025, 0.2668, 0.3347]], "relaxed_in": "r²SCAN", "starting_structure": "a calculated one from the Open Quantum Materials Database"}, "ground_state": {"method": "r²SCAN", "program": "dft", "energy_above_hull_meV_per_atom": 0, "magnetic_order": "none"}, "run_times": {"this_property": ["r²SCAN single point with band energies, 5 runs (15 atoms, 48 k-points): from 4 s (bands at 69 k-points) to 17 s (bands at 115 k-points) on 16 vCPUs, summing to 51 s.", "BoltzTraP2, band interpolation and Boltzmann transport (15 atoms, 7 bands, 443 irreducible k-points): 7 s on 4 vCPUs (Intel Xeon).", "Together these used 14 vCPU-minutes."]}}